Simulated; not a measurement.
{"formula": "NpS2Br2", "space_group": "C2/m", "property": "Mössbauer parameters", "of": {"nucleus": "237Np"}, "method": {"name": "r²SCAN+rVV10", "program": "dft", "known_error": "In our tests its isomer shifts missed 6 measured ones by 6 mm/s on average, of a range of 92."}, "notes": ["The parameters are for atoms at rest. They are calculated with harder PAW data than usual. Velocities are for the γ ray of 59.54 keV. The coupling is eQVzz, for the ground level's tabulated quadrupole moment Q of +3886 mb (Stone, IAEA, INDC(NDS)-0833, 2021).", "The isomer shift is against NpAl₂, from the density at the nucleus by a straight line that is fitted to the measured shifts of 6 sites. So few sites, of which only one is in a metal, make the known error itself unsure. The one of Np(VI) was missed by 16 mm/s when it was left out of the fit. We haven't compared this nucleus's calculated couplings with measured ones.", "Spin–orbit coupling is left out, which can move the gradients at and beside Np. In our tests it moved some heavy elements' by next to nothing, and Bi's in Bi₂Se₃ by over half.", "The gradients are those of the magnetic state, whose order, uneven filling of the orbitals or slight distortion can give a site a gradient or an asymmetry that the structure's symmetry forbids.", "The remaining notes are on the crystal's structure and ground state.", "A partly filled 5f shell has several states in r²SCAN, and a calculation can end in one that is up to 0.1 eV per atom above the lowest, with another gap and another ranking of the magnetic orders.", "The ground state's moments on neptunium are the spins alone, without the orbital moments that spin–orbit coupling brings. The real moments on neptunium, and their order, may be quite different, or they may vanish.", "r²SCAN puts the filled 5f levels of neptunium too high and the empty ones too low, so the real gap may be much wider than r²SCAN's, as it was by 1.5 to 2 eV in our tests of three dioxides.", "r²SCAN+rVV10 can choose the wrong magnetic order, or give one to a crystal that really has none."], "caution": "The crystal's structure or ground state is in some doubt; see the notes after the results.", "values": {"sites": {"Np": {"isomer_shift_mm_per_s": 6, "quadrupole_coupling_mm_per_s": null}}}, "structure": {"cell": {"a": 7.076, "b": 12.891, "c": 6.97, "beta": 112.5}, "sites": [["Np", "4g", 0, 0.145, 0], ["S", "4i", 0.1184, 0, 0.3146], ["S", "4i", 0.3085, 0, 0.1551], ["Br", "8j", 0.2415, 0.1942, 0.753]], "relaxed_in": "r²SCAN+rVV10", "starting_structure": "a calculated one from the Alexandria database"}, "ground_state": {"method": "r²SCAN+rVV10", "program": "dft", "energy_above_hull_meV_per_atom": 33, "magnetic_order": "antiferromagnetic"}, "notes_on_the_results": {"notes": ["At Np the calculation gives a quadrupole coupling eQVzz of +19.66 mm/s, from Vzz = +10.0 at 41° to its shortest bond (to S) and η = 0.89, with Vzz in 10²¹ V/m².", "No quadrupole coupling is given as a value, since the f shell may be partly filled, and this calculation can't be relied on for which of its orbitals are filled.", "No hyperfine field is given, since at Np it usually comes mostly from the 5f electrons' orbital moment, which needs spin–orbit coupling.", "The remaining notes are on the crystal's structure and ground state.", "In its magnetic order, a distortion strains the crystal by up to 0.3% and shifts atoms by up to 0.03 Å, which is averaged out in the structure that is given."]}, "run_times": {"this_property": ["r²SCAN+rVV10 single point with electric field gradients (20 atoms, 80 k-points, spin-polarised, 800 eV cutoff): 22 min on 16 vCPUs (Intel Xeon)."]}}